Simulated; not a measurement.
{"formula": "AgBi3O2(PO4)2", "space_group": "P1", "property": "electric field gradients and quadrupole couplings", "method": {"name": "r²SCAN", "program": "dft", "known_error": "In our tests on 74 crystals, 83 quadrupole couplings of various elements lay typically 10% from the measured ones, and within 25% four times in five, though small ones can be far off."}, "notes": ["The gradients are for atoms at rest. Vzz is the tensor's principal value of largest size. A coupling is the size of eQVzz/h, for the isotope's tabulated quadrupole moment Q (Stone, IAEA, INDC(NDS)-0833, 2021, and for Bi arXiv:2503.19488). A site's number counts its element's sites in the structure's order. The gradients are calculated with harder PAW data than usual, which can change the gradients at elements other than Bi by about a tenth.", "Spin–orbit coupling is left out, which can move the gradients at and beside Bi. In our tests it moved some heavy elements' by next to nothing, and Bi's in Bi₂Se₃ by over half.", "The remaining notes are on the crystal's structure and ground state.", "r²SCAN puts Cu's and Ag's filled d levels too high, so such a compound's gap is typically 0.8 to 1.5 eV too narrow, and can close.", "With spin–orbit coupling a gap in r²SCAN is usually too narrow, so it needn't be nearer the real one than the gap without."], "caution": "Some of these results are doubtful; see the notes after them.", "values": {"sites": {"Ag": {"Vzz_1e21_V_per_m2": 12.1, "asymmetry": 0.85}, "Bi1": {"Vzz_1e21_V_per_m2": -59.7, "asymmetry": 0.76, "Vzz_axis": "at 22° to its shortest bond (to O)", "isotope": "209Bi", "quadrupole_coupling_size_MHz": 609, "highest_NQR_line_MHz": 96.5}, "Bi2": {"Vzz_1e21_V_per_m2": -21.5, "asymmetry": 0.28, "Vzz_axis": "towards a neighbouring O", "isotope": "209Bi", "quadrupole_coupling_size_MHz": 219, "highest_NQR_line_MHz": 36.3}, "Bi3": {"Vzz_1e21_V_per_m2": -36.0, "asymmetry": 0.69, "Vzz_axis": "at 31° to its shortest bond (to O)", "isotope": "209Bi", "quadrupole_coupling_size_MHz": 367, "highest_NQR_line_MHz": 58.8}, "P1": {"Vzz_1e21_V_per_m2": -1.85, "asymmetry": 0.81}, "P2": {"Vzz_1e21_V_per_m2": 1.07, "asymmetry": 0.7}, "O1": {"Vzz_1e21_V_per_m2": 9.04, "asymmetry": 0.41, "isotope": "17O", "quadrupole_coupling_size_MHz": 5.59, "highest_NQR_line_MHz": 1.63}, "O2": {"Vzz_1e21_V_per_m2": 8.26, "asymmetry": 0.06, "isotope": "17O", "quadrupole_coupling_size_MHz": 5.11, "highest_NQR_line_MHz": 1.53}, "O3": {"Vzz_1e21_V_per_m2": 6.33, "asymmetry": 0.91, "isotope": "17O", "quadrupole_coupling_size_MHz": 3.92, "highest_NQR_line_MHz": 1.05}, "O4": {"Vzz_1e21_V_per_m2": 8.75, "asymmetry": 0.35, "isotope": "17O", "quadrupole_coupling_size_MHz": 5.42, "highest_NQR_line_MHz": 1.59}, "O5": {"Vzz_1e21_V_per_m2": 7.45, "asymmetry": 0.41, "isotope": "17O", "quadrupole_coupling_size_MHz": 4.61, "highest_NQR_line_MHz": 1.34}, "O6": {"Vzz_1e21_V_per_m2": 7.55, "asymmetry": 0.26, "isotope": "17O", "quadrupole_coupling_size_MHz": 4.67, "highest_NQR_line_MHz": 1.38}, "O7": {"Vzz_1e21_V_per_m2": 7.96, "asymmetry": 0.61, "isotope": "17O", "quadrupole_coupling_size_MHz": 4.93, "highest_NQR_line_MHz": 1.39}, "O8": {"Vzz_1e21_V_per_m2": -6.72, "asymmetry": 0.58, "isotope": "17O", "quadrupole_coupling_size_MHz": 4.16, "highest_NQR_line_MHz": 1.18}, "O9": {"Vzz_1e21_V_per_m2": 7.79, "asymmetry": 0.17, "isotope": "17O", "quadrupole_coupling_size_MHz": 4.82, "highest_NQR_line_MHz": 1.44}, "O10": {"Vzz_1e21_V_per_m2": 8.3, "asymmetry": 0.48, "isotope": "17O", "quadrupole_coupling_size_MHz": 5.14, "highest_NQR_line_MHz": 1.48}}}, "structure": {"cell": {"a": 5.673, "b": 6.636, "c": 6.885, "alpha": 105.64, "beta": 109.56, "gamma": 99.34}, "sites": [["Ag", "1a", 0, 0, 0], ["Bi", "1a", 0.18, 0.5857, 0.072], ["Bi", "1a", 0.4304, 0.1922, 0.7336], ["Bi", "1a", 0.7499, 0.4104, 0.327], ["P", "1a", 0.3911, 0.6506, 0.6555], ["P", "1a", 0.8098, 0.9665, 0.4295], ["O", "1a", 0.2112, 0.6411, 0.4251], ["O", "1a", 0.2132, 0.5123, 0.7303], ["O", "1a", 0.3527, 0.3189, 0.064], ["O", "1a", 0.5036, 0.8876, 0.8157], ["O", "1a", 0.5965, 0.0818, 0.4408], ["O", "1a", 0.6054, 0.5406, 0.6436], ["O", "1a", 0.6696, 0.7254, 0.2754], ["O", "1a", 0.8249, 0.3502, 0.0138], ["O", "1a", 0.9751, 0.0839, 0.3334], ["O", "1a", 0.9912, 0.9746, 0.6555]], "relaxed_in": "r²SCAN", "starting_structure": "a guess, made by putting other elements into another crystal's structure, and relaxing or resizing it with learned potentials"}, "ground_state": {"method": "r²SCAN", "program": "dft", "energy_above_hull_meV_per_atom": 5, "magnetic_order": "none"}, "notes_on_the_results": {"notes": ["By Löwdin's projections, Bi1's p orbital along the axis of Vzz holds 0.67 electrons, and the two across it 0.48 each on average; Bi2's p orbital along the axis of Vzz holds 0.51 electrons, and the two across it 0.47 each on average; Bi3's p orbital along the axis of Vzz holds 0.55 electrons, and the two across it 0.47 each on average. These counts move charge from anions to cations, so they compare only between sites with like neighbours, and to about 0.03 electron. In our tests an imbalance of under 0.2 electron followed the gradient poorly.", "Where the asymmetry is near 1, Vzz's sign and axis say little."]}, "run_times": {"this_property": ["r²SCAN single point with electric field gradients (16 atoms, 180 k-points, 800 eV cutoff): 40 s on 16 vCPUs (AMD EPYC).", "r²SCAN single point (16 atoms, 180 k-points): 21 s on 16 vCPUs (AMD EPYC).", "Together these used 16 vCPU-minutes."]}}